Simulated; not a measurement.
{"formula": "BaLa4Cu4FeO13", "space_group": "P4/m", "property": "magnetic moments under pressure", "method": {"name": "r²SCAN+U (U = 2.5 eV on Fe), from cells of slightly less and more volume with the shape and atoms relaxed, at 0 K", "program": "dft", "known_error": "In our tests of r²SCAN on three strongly magnetic metals, the net moment's fall with pressure was within 12% of the measured one in two of them, but three times too small in YFe₂, and in 29 crystals whose d ln m/d ln V was 1 or more, another meta-GGA found no magnetic order in half, and typically differed by a factor of two in the rest."}, "notes": ["The remaining notes are on the crystal's structure and ground state.", "r²SCAN+U can choose the wrong magnetic order, or give one to a crystal that really has none."], "caution": "Some of these results are doubtful; see the notes after them.", "structure": {"cell": {"a": 8.601, "c": 3.917}, "sites": [["Ba", "1a", 0, 0, 0], ["La", "4j", 0.2114, 0.3741, 0], ["Cu", "4k", 0.0883, 0.6686, 0.5], ["Fe", "1d", 0.5, 0.5, 0.5], ["O", "1c", 0.5, 0.5, 0], ["O", "4j", 0.0877, 0.6587, 0], ["O", "4k", 0.1056, 0.2342, 0.5], ["O", "4k", 0.2763, 0.5568, 0.5]], "relaxed_in": "r²SCAN+U (U = 2.5 eV on Fe)", "starting_structure": "a calculated one from the Open Quantum Materials Database"}, "values": {"log_moment_slope_with_log_volume": 0.17, "hydrostatic_bulk_modulus_GPa": 143}, "ground_state": {"method": "r²SCAN+U", "program": "dft", "energy_above_hull_meV_per_atom": 0, "magnetic_order": "antiferromagnetic"}, "notes_on_the_results": {"notes": ["With 2% less and more volume (steps of 0.02 in ln V), and the shape and atoms relaxed, in the same magnetic order, the pressure changes by +3.00 and −2.73 GPa, which is a bulk modulus of 143 GPa. Each 1% of volume changes a by 0.39% and c by 0.22%.", "The integral of the spin density's size, which is 0.25 μB per atom, changes by −0.35% when squeezed and by +0.31% when stretched, so d ln m/d ln V is 0.17.", "Its elastic constants didn't settle whether the structure is mechanically stable, and these results are for it with its symmetry kept.", "The remaining notes are on the crystal's structure and ground state.", "The ground state's Fermi level lies about 0.3 eV below a gap of about 0.5 eV, with 2 holes between them for every 46 atoms.", "The crystal comes out as a metal with its U, which suits insulators: a U favours moments, and an order of charges or orbitals that would open a gap can be missed."]}, "run_times": {"this_property": ["r²SCAN+U relaxation in a fixed cell, 5 runs (46 atoms, 160 k-points, spin-polarised): from 1.8 min (2 steps) to 3.0 min (5 steps) on 16 vCPUs (AMD EPYC), summing to 13 min."]}}